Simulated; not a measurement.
{"material": "amorphous Zr₅₁Pb₄₉ oxide", "nominal_atomic_percent": {"O": 60.16, "Pb": 19.52, "Zr": 20.32}, "how_its_cells_were_made": "The learned potential PET-MAD-S 1.6 cooled 6 melts of about 98 atoms (starting temperature 3900 to 4400 K) at 87 to 96 K/ps, with its pressure corrected to DFT's, to 45% of their starting temperature, and then to 300 K in a few ps. VASP, in r²SCAN+rVV10 without spin, then relaxed each glass's atoms and volume at 0 K. Springs kept the hot anions from pairing. So fast a quench leaves more disorder than a real glass has, and the composition may really crystallise or unmix.", "cell": "Number 1 of 6. One cell's values scatter about the glass's.", "atoms_in_the_cell": {"O": 59, "Pb": 19, "Zr": 20}, "structure": {"method": "A learned potential's quench, last relaxed in r²SCAN+rVV10 by our DFT code.", "cubic_cell_side_angstrom": 11.981, "positions_angstrom": {"O": [[3.4, 6.12, 10.85], [1.78, 7.29, 3.69], [8.91, 9.56, 4.83], [8.71, 5.73, 10.85], [10.54, 0.04, 11.95], [9.28, 3.03, 11.24], [7.33, 1.86, 6.12], [5.66, 1.71, 0.6], [1.89, 8.97, 9.47], [10.84, 9.73, 1.88], [11.7, 11.76, 4.02], [8.4, 8.0, 2.15], [9.35, 4.82, 1.96], [2.74, 1.27, 7.43], [6.75, 3.59, 10.15], [10.68, 4.65, 9.32], [4.19, 9.28, 2.65], [6.63, 0.71, 8.76], [3.56, 11.86, 1.74], [9.37, 0.32, 5.61], [3.12, 8.74, 5.96], [6.27, 10.82, 1.66], [8.06, 5.38, 7.99], [10.12, 6.09, 4.93], [8.97, 0.22, 2.57], [9.94, 8.1, 9.03], [7.6, 0.62, 11.32], [1.51, 10.31, 2.67], [7.69, 2.41, 2.31], [1.52, 1.84, 4.46], [4.15, 0.48, 10.56], [7.72, 7.3, 4.96], [1.65, 0.08, 9.52], [3.4, 11.71, 4.42], [2.82, 2.36, 2.23], [6.23, 7.97, 7.23], [8.13, 4.03, 4.38], [3.95, 10.48, 8.15], [1.71, 8.2, 0.95], [3.79, 9.27, 11.39], [0.54, 0.73, 1.53], [8.07, 9.26, 11.52], [11.38, 8.75, 4.53], [5.72, 9.84, 4.81], [0.56, 6.59, 10.7], [10.17, 2.45, 4.0], [9.08, 2.2, 8.63], [7.6, 10.67, 7.17], [4.11, 3.17, 11.04], [1.72, 10.83, 11.74], [11.47, 1.61, 10.03], [11.27, 10.46, 7.09], [9.19, 11.53, 9.18], [4.74, 2.47, 8.67], [11.0, 7.06, 2.56], [1.87, 3.69, 9.33], [6.44, 0.61, 3.61], [0.24, 4.45, 4.08], [1.95, 1.9, 11.45]], "Pb": [[11.86, 3.07, 8.4], [4.98, 0.97, 6.92], [2.28, 10.89, 6.44], [7.19, 4.49, 2.23], [7.0, 5.46, 6.0], [3.96, 7.7, 4.23], [1.92, 4.47, 11.45], [0.42, 6.48, 5.31], [6.52, 8.63, 1.01], [10.48, 4.82, 11.96], [4.06, 8.17, 7.83], [11.58, 1.65, 5.5], [4.82, 4.72, 9.46], [9.85, 8.19, 0.39], [7.12, 10.56, 9.69], [7.89, 7.34, 9.44], [11.01, 10.09, 9.23], [11.59, 6.63, 8.7], [2.37, 3.76, 3.94]], "Zr": [[2.85, 1.86, 9.32], [8.62, 4.15, 9.47], [1.91, 0.41, 3.11], [10.18, 4.47, 3.73], [7.23, 0.6, 1.44], [2.92, 9.9, 1.2], [8.18, 1.74, 4.26], [2.2, 7.69, 10.99], [8.3, 0.62, 7.4], [5.92, 1.79, 10.4], [3.67, 1.66, 0.58], [10.8, 11.67, 2.03], [0.47, 8.43, 2.67], [9.45, 7.79, 3.85], [3.01, 10.63, 9.96], [0.58, 0.46, 11.38], [9.51, 1.19, 10.52], [10.59, 10.54, 5.3], [5.09, 11.1, 3.44], [7.15, 9.13, 5.92]]}}, "density": {"method": "The volume that VASP's r²SCAN+rVV10 gave after the learned potential's quench.", "known_error": "It was 4% from the measured density (root mean square) in 45 oxide glasses and dense films.", "g_per_cm3": 6.47}, "thermal_conductivity": {"method": "Calculated by the harmonic theory of Allen and Feldman, in r²SCAN+rVV10 without spin, by our plane-wave PAW DFT code. That relaxed the cell's atoms again at its volume, to 0.003 eV/Å, and found its force constants by perturbation theory, at 500 eV and Γ. They were interpolated to 4×4×4 wavevectors, with the long-ranged forces of the Born charges. A mode's diffusivity sums its couplings to the others by the heat flux, and we gave that sum's delta function a Gaussian's standard deviation of 0.91 meV, which is four spacings of the lower half of the modes. The modes have Bose–Einstein statistics, and the structure is frozen at every temperature. Anharmonicity, the long free paths of sound waves, any electrons' heat and a film's interfaces are left out.", "known_error": "It usually reads low, and it failed its check on films. For about 55 bulk oxide glasses at room temperature, it gave a median 0.8 of the measured value, and 0.65 to 1.1 for eight in ten. About a quarter of those were measured as diffusivities, which we multiplied by our own heat capacities. For 19 oxide and nitride films the median was 0.8 too, but that range was 0.5 to 1.6, and it predicted the changes between one laboratory's films no better than assuming none. In–Zn and In–Ga–Zn oxides read 0.45 to 0.75, and no oxide of Hf or Zr could be checked. Other temperatures are nearly unchecked, and the cold values can be much lower still, as Si₃N₄'s was at 100 K.", "cautions": ["Some of these results are doubtful; see the notes after them."], "at_300_k_w_per_m_k": 0.499, "along_x_y_and_z_at_300_k_w_per_m_k": [0.505, 0.489, 0.503], "by_temperature_w_per_m_k": {"100 K": 0.258, "150 K": 0.351, "200 K": 0.419, "250 K": 0.466, "300 K": 0.499, "400 K": 0.538, "500 K": 0.56, "600 K": 0.572}, "notes_on_the_results": {"cautions": ["In this cell, some interpolated modes away from Γ are imaginary, and are left out."]}}, "dielectric_response": {"method": "Perturbation theory in r²SCAN+rVV10 by our DFT code, on a shifted 2×2×2 mesh, with the ions' part from the harmonic modes at Γ. One soft mode can dominate that part in a cell.", "known_error": "These weren't themselves checked against measurements. In 356 oxide cells both constants were a median 2% above those of a method in VASP, whose static constant erred by about 25% against measured oxides. That one was 1.6 to 1.8 times too high for five of nine films with much La or Zr, and only 0.4 to 0.6 of the four highest measured constants, those of Nb₂O₅, SrTa₂O₆, LaLuO₃ and a bismuth borate.", "electronic_dielectric_constant": 4.53, "static_dielectric_constant": 22.0, "mean_born_charges_e": {"O": -2.61, "Pb": 2.81, "Zr": 5.02}}, "run_times": ["r²SCAN+rVV10 relaxation, perturbation theory with a field and Allen–Feldman sums in our DFT code (98 atoms): 680 s on 16 vCPUs (AMD EPYC)."]}